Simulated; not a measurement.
{"formula": "Fe2Ni3", "space_group": "R-3m", "property": "relaxed structure and formation energy", "method": {"name": "r²SCAN", "program": "dft", "known_error": "On magnetic metals in our tests, it missed measured formation enthalpies by 0.08 eV per atom and volumes by 2% on average. Its competing phases and elements may have used any of our builds. Put on one zero, their energies agreed within 0.13 meV per atom in nine of ten, but about one magnetic run in fifty ended in another state."}, "notes": ["A learned potential took the relaxation's first steps, and DFT finished it. No distortion of lower symmetry was looked for, except any that an order of spins or orbitals brings, so the crystal may be unstable against one.", "The hull is built from a list of measured and predicted phases of these elements, in the same method. Most of those were relaxed by a learned potential and then loosely by DFT, which in a few left the potential's cell as it was.", "In our tests the cohesive energies of 22 transition metals missed by 0.4 eV per atom on average, and a compound carries its elements' errors in proportion.", "The states at the Fermi level are averaged over about 0.1 eV.", "A label such as Ni1 counts that element's sites, in the structure's order.", "The formation energy is relative to ferromagnetic bcc Fe and ferromagnetic fcc Ni.", "r²SCAN puts the magnetic metals Cr, Fe and Co too low in energy beside many of their compounds, so one that has been made can seem unstable, most of all where that element is among its competing phases. In our tests, the formation energies of CoSb, Co₂P, Zr₂Co, HfCo₂, FeGe, FeSi and Cr₃Si lay about 0.1 to 0.2 eV per atom above measured ones, but those of Pt's alloys with Cr or Fe (CrPt₃, FePt, FePt₃ and Fe₃Pt) lay about as far below.", "r²SCAN can give a metal moments that are too large, or that the real one lacks, and can choose the wrong order."], "structure": {"cell": {"a": 2.501, "c": 30.642}, "sites": [["Fe", "6c", 0, 0, 0.4005], ["Ni", "3a", 0, 0, 0], ["Ni", "6c", 0, 0, 0.2]], "relaxed_in": "r²SCAN", "before_relaxation": {"source": "a calculated one from the Alexandria database", "space_group": "R-3m", "cell": {"a": 2.516, "c": 30.822}, "sites": [["Fe", "6c", 0, 0, 0.4004], ["Ni", "3a", 0, 0, 0], ["Ni", "6c", 0, 0, 0.2002]]}}, "values": {"formation_energy_eV_per_atom": -0.01, "energy_above_hull_meV_per_atom": 105, "cohesive_energy_eV_per_atom": 4.67, "band_gap_eV": 0.0, "states_at_fermi_level_per_eV_per_atom": 0.82, "unenhanced_sommerfeld_coefficient_mJ_per_K2_per_mol_of_atoms": 1.93, "density_g_per_cm3": 8.63, "volume_Å3_per_atom": 11.07, "magnetic_order": "ferromagnetic", "kind_of_order_is_decided_in_this_method": true, "net_moment_μB_per_formula_unit": 7.8, "dimensions_of_bonding": 3, "is_polar": false, "nearest_neighbours_Å": {"Fe–Ni": 2.49, "Ni–Ni": 2.5}, "neighbours": {"Fe": "6 Ni (3 at 2.49 and 3 at 2.51 Å) and 6 Fe at 2.50 Å [cuboctahedron]", "Ni1": "6 Ni at 2.50 Å and 6 Fe at 2.51 Å [cuboctahedron]", "Ni2": "3 Fe at 2.49 Å and 9 Ni at 2.50 Å [cuboctahedron]"}, "lowest_mixture_of_other_formulas": [{"formula": "FeNi", "space_group": "P4/mmm", "share_of_atoms": 0.6, "formation_energy_eV_per_atom": -0.105, "structure_is_from": "the Materials Project"}, {"formula": "FeNi3", "space_group": "Pm-3m", "share_of_atoms": 0.4, "formation_energy_eV_per_atom": -0.13, "structure_is_from": "the Materials Project"}], "energy_above_that_mixture_meV_per_atom": 105}, "measured": ["Measured on Fe0.4Ni0.6 (alloy, Fm-3m): saturation moment per atom 1.5 μB (magnetisation).", "Measured on Fe0.4Ni0.6 (alloy, Fm-3m): saturation moment per atom 1.45 μB."], "notes_on_the_results": {"notes": ["Another structure of this formula, one from Alexandria in space group C2/m, lies 63 meV per atom below the crystal. That structure has a formation energy of −0.074 eV per atom and 11.1 Å³ per atom, and is listed with 5 atoms in its primitive cell. On its own mesh of k-points, that structure's gap is zero in r²SCAN."]}, "run_times": {"relaxation_and_ground_state": ["The learned potential PET-OMat, first guess at the structure, which DFT may not use (5 atoms): 14 s on 4 vCPUs (Intel Xeon).", "r²SCAN single point, 12 runs: from 5 s (5 atoms, 675 k-points, light settings) to 21 s (5 atoms, 1,600 k-points, spin-polarised) on 4 vCPUs (Intel Xeon), summing to 2.3 min.", "r²SCAN single point, 8 runs (spin-polarised): from 9 s (10 atoms, 392 k-points, light settings) to 45 s (20 atoms, 400 k-points, light settings) on 16 vCPUs, summing to 2.5 min.", "r²SCAN relaxation (5 atoms, 675 k-points, spin-polarised, 5 steps): 17 s on 4 vCPUs (Intel Xeon).", "r²SCAN relaxation, 3 runs (spin-polarised): from 10 s (5 atoms, 1,600 k-points, 5 steps) to 21 s (10 atoms, 405 k-points, 8 steps) on 16 vCPUs (AMD EPYC), summing to 43 s.", "r²SCAN single point with band energies (5 atoms, 1,600 k-points, bands at 438 k-points, spin-polarised): 14 s on 16 vCPUs (AMD EPYC).", "Together these used 67 vCPU-minutes."]}}